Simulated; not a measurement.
{"material": "amorphous Ti₉₀Zn₁₀ oxide", "family": "optical oxide films and glasses", "design": {"base": "Ti", "second": "Zn", "second_percent": 10, "third": null, "third_percent": 0, "fourth": null, "fourth_percent": 0}, "nominal_atomic_percent": {"O": 65.52, "Ti": 31.03, "Zn": 3.45}, "method": "One cell of this glass, which learned potentials quenched from the melt and DFT then relaxed. One cell's values scatter about the glass's. Springs kept the hot anions from pairing. So fast a quench leaves more disorder than a real glass has, and the composition may really crystallise or unmix. VASP then calculated the cells in r²SCAN+rVV10 at one k-point, without spin. A cell counts as relaxed if no force is over 0.15 eV/Å. A learned potential proposes how the ions follow a strain or a field, and directions in which it slides are pinned. That can leave one cell's modulus a fifth too high. The moduli are Voigt's averages, an upper bound. Neighbours are counted within 1.32 times the cation's usual distance to its three nearest anions, and their means are over the cations. The mean bond length averages each kind of bond's median. The formation energy is from the elements' crystals and molecules, whose runs had their own cutoff and k-meshes, with no correction. The electrons' responses are plain r²SCAN's. The spectrum is of independent electrons on a finer mesh, with the empty bands raised by HSE06's shift. Tauc's line is fitted where α is 30,000 to 200,000 per cm, and no gap is given where it ends well below the cells' lowest transitions. The index is at 633 nm, from ε∞ in a finite field, with that spectrum's dispersion.", "check_against_measurements": {"summary": "Against measurements on dense films and bulk glasses of oxides and oxynitrides, this method's mean error, and its root-mean-square error in a change, were: density 1% low and 5% (45 cases); Young's modulus 18% low and 21% (29 cases); index 1% high and 3% (34 cases); dielectric constant κ 3% low and 37% (76 cases); Tauc gap 13% low and 23% (31 cases, and 1 with no value). Over amorphous materials of all sorts, they were 1% high and 2% for 50 bond lengths, and 1% high and 13% for 53 coordination numbers. No formation energy or thermal conductivity was compared.", "properties": {"density": {"bar": "met", "least_change_taken_as_resolved": "12%"}, "Young's modulus": {"bar": "missed, with an error in a change of 21% (23% among films), against a bar of 11% and 64% for predicting no change", "least_change_taken_as_resolved": "26%"}, "refractive index": {"bar": "missed, with an error in a change of 4.1% among films, against a bar of 3.5% and 19% for predicting no change", "least_change_taken_as_resolved": "7%"}, "dielectric constant κ": {"bar": "missed, with an error in a change of 37% (45% among films), against a bar of 15% and 90% for predicting no change", "least_change_taken_as_resolved": "57%"}, "Tauc gap": {"bar": "missed, with an error in a change of 23%, against a bar of 9% and 39% for predicting no change", "least_change_taken_as_resolved": "26%"}, "mean bond length": {"bar": "missed, with an error in a change of 2.7% among films, against a bar of 2% and 22% for predicting no change", "least_change_taken_as_resolved": "4%"}, "mean coordination number": {"bar": "missed, with an error in a change of 13% (15% among films), against a bar of 10% and 69% for predicting no change", "least_change_taken_as_resolved": "17%"}}}, "atoms_in_the_cell": {"O": 65, "Ti": 31, "Zn": 3}, "density_g_per_cm3": 4.125, "youngs_modulus_gpa": 118.288, "mean_coordination": 5.588, "mean_bond_length_angstrom": 1.956, "formation_energy_ev_per_atom": -3.184, "bulk_modulus_gpa": 125.193, "shear_modulus_gpa": 44.054, "failures": [], "structure_from_the_learned_potential": {"cubic_cell_side_angstrom": 10.312, "positions_angstrom": {"O": [[2.279, 0.169, 7.018], [0.18, 8.989, 0.229], [1.726, 4.192, 2.787], [9.43, 1.075, 4.988], [9.286, 1.157, 0.473], [6.246, 7.717, 2.916], [6.141, 5.752, 1.353], [0.649, 3.728, 4.922], [1.621, 1.382, 4.927], [9.748, 2.862, 2.616], [9.427, 5.077, 1.624], [6.532, 4.842, 3.829], [1.616, 5.859, 0.924], [7.127, 9.613, 5.056], [4.962, 1.807, 2.727], [1.695, 7.043, 5.465], [5.367, 8.355, 0.226], [1.463, 8.096, 8.197], [8.517, 4.229, 9.68], [2.275, 9.232, 4.519], [3.36, 2.708, 7.909], [4.433, 0.171, 8.458], [6.962, 2.008, 4.047], [3.746, 6.543, 2.164], [5.441, 0.778, 0.507], [9.097, 7.966, 4.457], [3.511, 3.111, 0.735], [7.501, 6.701, 9.639], [3.954, 2.179, 4.99], [10.164, 9.877, 2.832], [5.941, 3.823, 5.909], [2.998, 4.5, 5.378], [0.285, 0.409, 8.514], [2.469, 1.643, 2.765], [1.466, 8.067, 2.348], [7.324, 2.85, 1.337], [10.21, 5.074, 7.541], [3.752, 9.79, 2.402], [4.757, 5.549, 7.265], [5.67, 3.778, 8.997], [2.413, 0.64, 10.3], [0.668, 3.177, 10.216], [0.235, 9.123, 5.956], [3.792, 7.967, 6.837], [8.818, 4.872, 4.929], [0.246, 6.343, 3.334], [8.293, 2.661, 6.551], [7.54, 10.15, 2.358], [8.582, 0.024, 7.095], [10.295, 6.5, 9.753], [7.63, 4.926, 7.337], [8.947, 7.442, 7.541], [7.698, 9.583, 9.862], [6.226, 8.895, 7.62], [8.596, 7.877, 1.723], [4.546, 10.087, 5.483], [2.372, 5.569, 7.875], [4.644, 6.696, 4.807], [6.996, 7.223, 5.687], [2.703, 8.149, 10.223], [0.514, 2.461, 7.172], [4.26, 4.274, 3.085], [3.564, 5.441, 10.006], [5.995, 1.56, 6.791], [7.486, 1.821, 8.857]], "Ti": [[5.465, 3.166, 4.196], [4.171, 1.177, 7.017], [9.24, 9.811, 1.342], [3.136, 8.211, 1.682], [3.605, 1.394, 1.24], [7.645, 8.65, 3.506], [0.426, 0.774, 6.433], [7.127, 5.37, 5.614], [1.455, 9.58, 9.454], [6.552, 1.409, 1.954], [2.115, 8.666, 6.557], [10.306, 6.678, 1.424], [10.052, 4.52, 3.442], [5.481, 8.486, 6.106], [5.264, 6.032, 3.183], [6.77, 3.124, 7.634], [6.854, 7.331, 0.807], [3.979, 4.485, 8.473], [5.8, 9.722, 9.464], [8.905, 5.839, 8.679], [2.367, 3.168, 4.289], [3.283, 0.356, 4.095], [0.728, 8.023, 4.166], [7.71, 1.163, 5.533], [9.782, 3.852, 6.406], [8.607, 8.553, 6.308], [1.943, 6.501, 9.388], [8.668, 0.552, 8.978], [3.04, 4.735, 1.561], [3.36, 6.06, 6.101], [9.444, 3.212, 0.69]], "Zn": [[1.655, 2.282, 8.868], [6.69, 4.311, 0.232], [0.321, 1.338, 3.356]]}}, "structure_relaxed_by_dft": {"cubic_cell_side_angstrom": 10.307, "positions_angstrom": {"O": [[2.362, 0.125, 7.087], [0.348, 9.225, 0.279], [1.763, 4.207, 2.816], [9.398, 1.489, 5.183], [9.278, 1.306, 0.232], [6.456, 7.763, 2.907], [6.097, 5.838, 1.356], [0.725, 3.68, 4.962], [1.56, 1.179, 4.879], [9.796, 2.801, 2.579], [9.422, 5.036, 1.661], [6.484, 4.862, 3.883], [1.68, 6.097, 1.056], [7.228, 9.767, 4.815], [4.848, 1.896, 2.772], [1.698, 6.919, 5.6], [5.632, 8.536, 0.103], [1.504, 8.095, 8.209], [8.504, 4.111, 9.663], [2.334, 9.029, 4.505], [3.528, 2.687, 7.903], [4.583, 0.071, 8.349], [6.902, 2.025, 4.034], [3.761, 6.696, 2.292], [5.271, 0.908, 0.585], [9.06, 7.977, 4.521], [3.453, 3.202, 0.738], [7.565, 6.607, 9.646], [3.883, 2.075, 5.024], [9.61, 9.975, 2.823], [6.047, 3.73, 5.944], [3.185, 4.435, 5.253], [0.222, 0.338, 8.407], [2.385, 1.662, 2.772], [1.143, 8.14, 2.471], [7.306, 2.861, 1.387], [10.205, 4.879, 7.571], [3.547, 9.803, 2.315], [4.772, 5.449, 7.283], [5.695, 3.825, 9.106], [2.441, 0.825, 10.12], [0.774, 3.349, 10.199], [0.357, 9.137, 5.92], [3.838, 7.881, 6.933], [8.812, 4.567, 4.991], [0.155, 6.244, 3.438], [8.395, 2.428, 7.212], [7.348, 10.148, 1.971], [8.577, 10.259, 6.961], [0.016, 6.485, 9.778], [7.59, 4.861, 7.404], [8.991, 7.266, 7.438], [7.961, 9.619, 9.662], [6.514, 8.798, 7.253], [8.674, 7.908, 1.551], [4.524, 9.976, 5.396], [2.393, 5.53, 7.928], [4.585, 6.775, 4.827], [6.941, 7.094, 5.605], [2.73, 8.234, 10.26], [0.77, 2.389, 7.175], [4.354, 4.363, 2.974], [3.575, 5.547, 10.075], [6.01, 1.506, 6.666], [6.922, 1.484, 8.947]], "Ti": [[5.368, 3.206, 4.183], [4.153, 1.157, 6.955], [9.157, 9.921, 1.036], [2.845, 8.186, 1.773], [3.522, 1.48, 1.246], [7.901, 8.851, 3.346], [0.358, 0.665, 6.44], [7.195, 5.262, 5.638], [1.548, 9.678, 9.352], [6.503, 1.484, 2.063], [2.178, 8.634, 6.572], [10.248, 6.669, 1.497], [10.062, 4.416, 3.479], [5.352, 8.346, 5.978], [5.39, 6.199, 3.168], [6.7, 3.116, 7.715], [6.876, 7.408, 0.762], [3.997, 4.505, 8.58], [5.916, 10.128, 9.526], [8.931, 5.783, 8.673], [2.322, 3.078, 4.281], [3.194, 0.267, 4.069], [0.695, 7.865, 4.333], [7.594, 1.141, 5.59], [9.831, 3.594, 6.495], [8.274, 8.401, 6.374], [1.951, 6.556, 9.43], [8.591, 0.758, 8.755], [3.082, 4.823, 1.622], [3.374, 5.956, 6.124], [9.535, 3.254, 0.663]], "Zn": [[1.758, 2.382, 8.886], [6.744, 4.373, 0.325], [0.158, 1.242, 3.454]]}}, "run_times": ["melt and quench on the learned potential PET-MAD-S 1.6 (with VASP's single points, to correct its pressure), 6 runs (99 to 101 atoms): 4,748 to 8,318 s each on 4 vCPUs (AMD EPYC, Intel Xeon).", "r²SCAN+rVV10 relaxation in VASP, 6 runs (99 to 101 atoms): 800 to 12,471 s each on 16 vCPUs (AMD EPYC, Intel Xeon).", "r²SCAN response to a field in VASP, 4 runs (99 to 101 atoms): 2,004 to 3,606 s each on 16 vCPUs (AMD EPYC).", "r²SCAN+rVV10 force constants in VASP, 4 runs (99 to 101 atoms): 1,151 to 6,440 s each on 16 vCPUs (AMD EPYC, Intel Xeon).", "r²SCAN+rVV10 elastic constants in VASP, 6 runs (99 to 101 atoms): 4,245 to 6,514 s each on 16 vCPUs (AMD EPYC).", "HSE06 levels in VASP, 4 runs (99 to 101 atoms): 277 to 490 s each on 16 vCPUs (AMD EPYC).", "r²SCAN optical spectrum in VASP, 4 runs (99 to 101 atoms): 403 to 1,408 s each on 16 vCPUs (AMD EPYC, Intel Xeon)."]}